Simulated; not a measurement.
{"formula": "BaMg2CrH8", "space_group": "P-3m1", "property": "relaxed structure and formation energy", "method": {"name": "r²SCAN", "program": "dft", "known_error": "On compounds other than oxides and halides in our tests, it missed measured formation enthalpies by 0.06 eV per atom and volumes by 1.6% on average. Its competing phases and elements may have used any of our builds. Put on one zero, their energies agreed within 0.13 meV per atom in nine of ten, but about one magnetic run in fifty ended in another state."}, "notes": ["A learned potential took the relaxation's first steps, and DFT finished it. No distortion of lower symmetry was looked for, except any that an order of spins or orbitals brings, so the crystal may be unstable against one.", "The hull is built from a list of measured and predicted phases of these elements, in the same method. Most of those were relaxed by a learned potential and then loosely by DFT, which in a few left the potential's cell as it was.", "In our tests the cohesive energies of 22 transition metals missed by 0.4 eV per atom on average, and a compound carries its elements' errors in proportion.", "The formation energy leaves out zero-point energy, which matters with so much hydrogen.", "A label such as H1 counts that element's sites, in the structure's order.", "Our list of phases has no other structure of this formula, so none was compared.", "r²SCAN can choose the wrong magnetic order, or give one to a crystal that really has none.", "r²SCAN puts the magnetic metals Cr, Fe and Co too low in energy beside many of their compounds, so this crystal's energy above the hull may be too high."], "caution": "Some of these results are doubtful; see the notes after them.", "values": {"formation_energy_eV_per_atom": -0.321, "energy_above_hull_meV_per_atom": 30, "cohesive_energy_eV_per_atom": 2.62, "band_gap_eV": 0.07, "gap_is_direct": false, "least_direct_gap_eV": 0.42, "density_g_per_cm3": 3.08, "volume_Å3_per_atom": 11.04, "magnetic_order": "ferromagnetic", "kind_of_order_is_decided_in_this_method": false, "net_moment_μB_per_formula_unit": 2.0, "dimensions_of_bonding": 3, "is_polar": false, "nearest_neighbours_Å": {"Cr–H": 1.68, "Mg–H": 1.91, "Ba–H": 2.82}, "neighbours": {"Ba": "12 H (6 at 2.82 and 6 at 2.84 Å) [distorted BaH₁₂ icosahedron]", "Mg": "10 H (1 at 1.91, 3 at 2.20 and 6 at 2.36 Å)", "Cr": "6 H at 1.68 Å [CrH₆ octahedron]", "H1": "1 Mg at 1.91 Å and 3 Ba at 2.82 Å", "H2": "1 Cr at 1.68 Å, 3 Mg (1 at 2.20 and 2 at 2.36 Å) and 1 Ba at 2.84 Å"}, "shortest_distances_of_other_pairs_Å": {"Mg–Cr": 2.83, "Mg–Mg": 3.15, "Ba–Cr": 3.44, "Ba–Mg": 3.8}, "lowest_mixture_of_other_formulas": [{"formula": "Ba2Mg7H18", "space_group": "P-1", "share_of_atoms": 0.492, "formation_energy_eV_per_atom": -0.39, "structure_is_by_analogy": true}, {"formula": "BaCrH5", "space_group": "Pnma", "share_of_atoms": 0.328, "formation_energy_eV_per_atom": -0.383, "structure_is_by_analogy": true}, {"formula": "Mg3CrH8", "space_group": "P2_12_12_1", "share_of_atoms": 0.156, "formation_energy_eV_per_atom": -0.216, "structure_is_from": "OQMD"}, {"formula": "Cr", "share_of_atoms": 0.023}], "energy_above_that_mixture_meV_per_atom": 30}, "structure": {"cell": {"a": 4.713, "c": 6.889}, "sites": [["Ba", "1a", 0, 0, 0], ["Mg", "2d", "1/3", "2/3", 0.3853], ["Cr", "1b", 0, 0, 0.5], ["H", "2d", "1/3", "2/3", 0.1082], ["H", "6i", 0.1691, 0.8309, 0.639]], "relaxed_in": "r²SCAN", "before_relaxation": {"source": "a calculated one, made by putting other elements into a structure from the Materials Project or the Crystallography Open Database and relaxing it with the learned potential PET-OMat", "space_group": "P-3m1", "cell": {"a": 4.686, "c": 7.091}, "sites": [["Ba", "1a", 0, 0, 0], ["Mg", "2d", "1/3", "2/3", 0.3781], ["Cr", "1b", 0, 0, 0.5], ["H", "2d", "1/3", "2/3", 0.1083], ["H", "6i", 0.1677, 0.8323, 0.64]]}}, "notes_on_the_results": {"notes": ["Through its 12 H, Ba shares faces with 6 Mg and 2 Cr, edges with 6 Ba, and corners with 6 Mg. Through its 10 H, Mg shares faces with 3 Ba, 3 Mg and 3 Cr, and corners with 3 Ba and 6 Mg. Through its 6 H, Cr shares faces with 2 Ba and 6 Mg.", "The formation energy is relative to bcc Ba, hcp Mg, antiferromagnetic bcc Cr and H₂ molecules.", "The magnetic order is undecided, since an order that lay near or below parallel spins in rougher runs has no final run on this structure.", "The gap depends on the magnetic order: on the k-points of the final runs in r²SCAN, an order with opposed spins at +8.0 meV per Cr has a gap of about 0.5 eV, where the given order has none.", "A distortion to a lower symmetry strains the crystal by up to 2.0% and shifts atoms by up to 0.07 Å, which is averaged out in the structure that is given.", "The band gap is indirect, from a point near k = (0.26, 0.26, 0.49) to Γ. Both edges of the gap belong to the minority spin. The least direct gap within one spin lies at a point near k = (0.18, 0.18, 0.48). Here k is in the reciprocal axes of the conventional cell.", "Calculated moments can open a gap as narrow as this crystal's in one that is really a metal, as r²SCAN's do in TaSe₂, though a real gap may also be wider."]}, "run_times": {"relaxation_and_ground_state": ["r²SCAN single point, 5 runs (12 atoms): from 7 s (288 k-points, light settings) to 19 s (288 k-points, spin-polarised, light settings) on 4 vCPUs (Intel Xeon), summing to 72 s.", "r²SCAN single point, 14 runs (spin-polarised): from 6 s (12 atoms, 756 k-points) to 2.0 min (48 atoms, 288 k-points) on 16 vCPUs, summing to 5.6 min.", "r²SCAN relaxation, 5 runs (spin-polarised): from 14 s (12 atoms, 384 k-points, 6 steps) to 5.9 min (48 atoms, 288 k-points, 2 steps) on 16 vCPUs (Intel Xeon), summing to 10 min.", "r²SCAN relaxation (24 atoms, 72 k-points, spin-polarised, 9 steps): 72 s on 16 vCPUs (Intel Xeon).", "r²SCAN single point with band energies, 3 runs (12 atoms, 672 k-points, spin-polarised): from 29 s (bands at 35 k-points) to 48 s (bands at 30 k-points) on 16 vCPUs (Intel Xeon), summing to 2.0 min.", "Together these used 5.1 vCPU-hours."]}}